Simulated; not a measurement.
{"formula": "Y2Sn5", "space_group": "Pmmn", "property": "shifts of the vibrations at Γ with pressure", "method": {"name": "harmonic modes at Γ, from force constants by perturbation theory in r²SCAN, in cells with 2% less and more volume, with the shape and atoms relaxed", "program": "The DFT code, with our own scripts for the modes and their slopes", "known_error": "In our only test on a metal, Sb, the slope was nearly twice the measured one, while in 14 insulators without moments, half of 62 measured slopes, all under 10 cm⁻¹ per GPa, were met within 0.4."}, "notes": ["A Grüneisen parameter is −d ln ν/d ln V, and a slope is that times the frequency over the bulk modulus, both at zero pressure and 0 K.", "Under 50 cm⁻¹ neither a Grüneisen parameter nor a slope counts as a value, since a small error in the forces can change them much.", "In our tests, two codes' Grüneisen parameters differed by up to 0.15 for lines above 170 cm⁻¹, and mostly by up to 0.4 for those from 90 to 150, and none under 90 was compared. For a line near 90 cm⁻¹ that pressure softens fast, they were −5.9 and −4.4.", "In our tests on 20 non-magnetic metals in r²SCAN, 1.5 times the k-points along each axis changed the highest line's Grüneisen parameter by 3% or less in 18, and by 10 and 14% in the other two.", "The k-points can move a metal's low modes far: in our tests a denser mesh raised one by half in one metal, and made a large imaginary one real in another.", "The values leave out spin–orbit coupling."], "caution": "Some of these results are doubtful; see the notes after them.", "values": {"highest_mode_slope_cm-1_per_GPa": 5.4, "highest_mode_gruneisen_parameter": 1.86, "least_gruneisen_parameter_of_modes_from_50_cm-1": 1.2, "modes": [{"frequency_cm-1": 35, "symmetry": "B3g", "allowed_in": "Raman", "gruneisen_parameter": null, "slope_cm-1_per_GPa": null, "kinetic_energy_and_motion": "Sn 79%, Y 21%"}, {"frequency_cm-1": 35, "symmetry": "B2g", "allowed_in": "Raman", "gruneisen_parameter": null, "slope_cm-1_per_GPa": null, "kinetic_energy_and_motion": "Sn 81%, Y 19%"}, {"frequency_cm-1": 37, "symmetry": "B2u", "allowed_in": "infrared", "gruneisen_parameter": null, "slope_cm-1_per_GPa": null, "kinetic_energy_and_motion": "Sn 93%"}, {"frequency_cm-1": 39, "symmetry": "B3u", "allowed_in": "infrared", "gruneisen_parameter": null, "slope_cm-1_per_GPa": null, "kinetic_energy_and_motion": "Sn 95%"}, {"frequency_cm-1": 53, "symmetry": "B3g", "allowed_in": "Raman", "gruneisen_parameter": 1.7, "slope_cm-1_per_GPa": 1.5, "kinetic_energy_and_motion": "Sn 85%"}, {"frequency_cm-1": 54, "symmetry": "B2g", "allowed_in": "Raman", "gruneisen_parameter": 1.7, "slope_cm-1_per_GPa": 1.5, "kinetic_energy_and_motion": "Sn 85%, Y 15%"}, {"frequency_cm-1": 55, "symmetry": "B1u", "allowed_in": "infrared", "gruneisen_parameter": 2.2, "slope_cm-1_per_GPa": 1.9, "kinetic_energy_and_motion": "Sn 81%, Y 19%"}, {"frequency_cm-1": 58, "symmetry": "B3u", "allowed_in": "infrared", "gruneisen_parameter": 2.4, "slope_cm-1_per_GPa": 2.2, "kinetic_energy_and_motion": "Sn 88%"}, {"frequency_cm-1": 58, "symmetry": "B2u", "allowed_in": "infrared", "gruneisen_parameter": 2.0, "slope_cm-1_per_GPa": 1.9, "kinetic_energy_and_motion": "Sn 90%"}, {"frequency_cm-1": 59, "symmetry": "Ag", "allowed_in": "Raman", "gruneisen_parameter": 2.2, "slope_cm-1_per_GPa": 2.1, "kinetic_energy_and_motion": "Sn 92%"}, {"frequency_cm-1": 73, "symmetry": "Ag", "allowed_in": "Raman", "gruneisen_parameter": 1.4, "slope_cm-1_per_GPa": 1.7, "kinetic_energy_and_motion": "Sn 100%"}, {"frequency_cm-1": 74, "symmetry": "B2u", "allowed_in": "infrared", "gruneisen_parameter": 2.0, "slope_cm-1_per_GPa": 2.4, "kinetic_energy_and_motion": "Sn 72%, Y 28%"}, {"frequency_cm-1": 75, "symmetry": "B3g", "allowed_in": "Raman", "gruneisen_parameter": 1.9, "slope_cm-1_per_GPa": 2.4, "kinetic_energy_and_motion": "Sn 72%, Y 28%"}, {"frequency_cm-1": 78, "symmetry": "B1u", "allowed_in": "infrared", "gruneisen_parameter": 2.1, "slope_cm-1_per_GPa": 2.7, "kinetic_energy_and_motion": "Sn 91%"}, {"frequency_cm-1": 80, "symmetry": "Ag", "allowed_in": "Raman", "gruneisen_parameter": 2.2, "slope_cm-1_per_GPa": 2.9, "kinetic_energy_and_motion": "Sn 100%"}, {"frequency_cm-1": 100, "symmetry": "B3u", "allowed_in": "infrared", "gruneisen_parameter": 1.8, "slope_cm-1_per_GPa": 2.9, "kinetic_energy_and_motion": "Sn 54%, Y 46%"}, {"frequency_cm-1": 103, "symmetry": "B2g", "allowed_in": "Raman", "gruneisen_parameter": 1.6, "slope_cm-1_per_GPa": 2.7, "kinetic_energy_and_motion": "Y 51%, Sn 49%"}, {"frequency_cm-1": 112, "symmetry": "Ag", "allowed_in": "Raman", "gruneisen_parameter": 1.9, "slope_cm-1_per_GPa": 3.4, "kinetic_energy_and_motion": "Y 70%, Sn 30%"}, {"frequency_cm-1": 113, "symmetry": "B2u", "allowed_in": "infrared", "gruneisen_parameter": 2.2, "slope_cm-1_per_GPa": 4.0, "kinetic_energy_and_motion": "Sn 100%"}, {"frequency_cm-1": 114, "symmetry": "B3g", "allowed_in": "Raman", "gruneisen_parameter": 2.5, "slope_cm-1_per_GPa": 4.6, "kinetic_energy_and_motion": "Sn 100%"}, {"frequency_cm-1": 118, "symmetry": "B3u", "allowed_in": "infrared", "gruneisen_parameter": 1.7, "slope_cm-1_per_GPa": 3.2, "kinetic_energy_and_motion": "Sn 88%"}, {"frequency_cm-1": 119, "symmetry": "B2g", "allowed_in": "Raman", "gruneisen_parameter": 2.2, "slope_cm-1_per_GPa": 4.3, "kinetic_energy_and_motion": "Sn 98%"}, {"frequency_cm-1": 120, "symmetry": "B3g", "allowed_in": "Raman", "gruneisen_parameter": 2.2, "slope_cm-1_per_GPa": 4.4, "kinetic_energy_and_motion": "Sn 99%"}, {"frequency_cm-1": 122, "symmetry": "Ag", "allowed_in": "Raman", "gruneisen_parameter": 1.6, "slope_cm-1_per_GPa": 3.2, "kinetic_energy_and_motion": "Sn 58%, Y 42%"}, {"frequency_cm-1": 123, "symmetry": "B2g", "allowed_in": "Raman", "gruneisen_parameter": 1.9, "slope_cm-1_per_GPa": 3.7, "kinetic_energy_and_motion": "Sn 93%"}, {"frequency_cm-1": 128, "symmetry": "B1u", "allowed_in": "infrared", "gruneisen_parameter": 1.2, "slope_cm-1_per_GPa": 2.4, "kinetic_energy_and_motion": "Sn 87%"}, {"frequency_cm-1": 134, "symmetry": "B1u", "allowed_in": "infrared", "gruneisen_parameter": 1.9, "slope_cm-1_per_GPa": 4.2, "kinetic_energy_and_motion": "Y 71%, Sn 29%"}, {"frequency_cm-1": 145, "symmetry": "B1u", "allowed_in": "infrared", "gruneisen_parameter": 1.2, "slope_cm-1_per_GPa": 2.8, "kinetic_energy_and_motion": "Sn 97%"}, {"frequency_cm-1": 146, "symmetry": "Ag", "allowed_in": "Raman", "gruneisen_parameter": 1.7, "slope_cm-1_per_GPa": 4.0, "kinetic_energy_and_motion": "Y 52%, Sn 48%"}, {"frequency_cm-1": 155, "symmetry": "B1u", "allowed_in": "infrared", "gruneisen_parameter": 1.9, "slope_cm-1_per_GPa": 4.8, "kinetic_energy_and_motion": "Y 62%, Sn 38%"}, {"frequency_cm-1": 155, "symmetry": "B3u", "allowed_in": "infrared", "gruneisen_parameter": 2.0, "slope_cm-1_per_GPa": 5.0, "kinetic_energy_and_motion": "Y 63%, Sn 37%"}, {"frequency_cm-1": 157, "symmetry": "B2g", "allowed_in": "Raman", "gruneisen_parameter": 2.0, "slope_cm-1_per_GPa": 5.0, "kinetic_energy_and_motion": "Y 65%, Sn 35%"}, {"frequency_cm-1": 158, "symmetry": "B2u", "allowed_in": "infrared", "gruneisen_parameter": 2.0, "slope_cm-1_per_GPa": 5.1, "kinetic_energy_and_motion": "Y 66%, Sn 34%"}, {"frequency_cm-1": 161, "symmetry": "B3g", "allowed_in": "Raman", "gruneisen_parameter": 2.0, "slope_cm-1_per_GPa": 5.3, "kinetic_energy_and_motion": "Y 69%, Sn 31%"}, {"frequency_cm-1": 171, "symmetry": "Ag", "allowed_in": "Raman", "gruneisen_parameter": 1.61, "slope_cm-1_per_GPa": 4.5, "kinetic_energy_and_motion": "Sn 72%, Y 28%"}, {"frequency_cm-1": 178, "symmetry": "B2u", "allowed_in": "infrared", "gruneisen_parameter": 1.86, "slope_cm-1_per_GPa": 5.4, "kinetic_energy_and_motion": "Y 65%, Sn 35%"}, {"frequency_cm-1": 179, "symmetry": "B3u", "allowed_in": "infrared", "gruneisen_parameter": 1.64, "slope_cm-1_per_GPa": 4.8, "kinetic_energy_and_motion": "Sn 62%, Y 38%"}, {"frequency_cm-1": 180, "symmetry": "B2g", "allowed_in": "Raman", "gruneisen_parameter": 1.67, "slope_cm-1_per_GPa": 4.9, "kinetic_energy_and_motion": "Sn 59%, Y 41%"}, {"frequency_cm-1": 180, "symmetry": "B3g", "allowed_in": "Raman", "gruneisen_parameter": 1.86, "slope_cm-1_per_GPa": 5.4, "kinetic_energy_and_motion": "Y 66%, Sn 34%"}], "bulk_modulus_GPa": 62, "percent_change_of_axes_for_1_percent_of_volume": {"a": 0.28, "b": 0.27, "c": 0.45}}, "structure": {"origin_choice": 2, "cell": {"a": 4.336, "b": 4.423, "c": 19.38}, "sites": [["Y", "2a", 0.25, 0.25, 0.1277], ["Y", "2b", 0.25, 0.75, 0.6977], ["Sn", "2a", 0.25, 0.25, 0.4261], ["Sn", "2a", 0.25, 0.25, 0.5753], ["Sn", "2a", 0.25, 0.25, 0.8409], ["Sn", "2b", 0.25, 0.75, 0.002], ["Sn", "2b", 0.25, 0.75, 0.2628]], "relaxed_in": "r²SCAN", "starting_structure": "a calculated one from the Materials Cloud three-dimensional crystals database, as copied in the data set Massive Atomic Diversity"}, "ground_state": {"method": "r²SCAN", "program": "dft", "energy_above_hull_meV_per_atom": 0, "magnetic_order": "none"}, "notes_on_the_results": {"notes": ["If it's really a metal, free electrons largely hide the infrared lines.", "A separate calculation of its harmonic spectrum, by frozen waves, found no imaginary mode at its own wavevectors.", "The remaining notes are on the crystal's structure and ground state.", "Learned potentials relaxed some other structures of this formula and put them higher, and DFT didn't calculate them, so one may still be lower."]}, "run_times": {"this_property": ["r²SCAN relaxation in a fixed cell, 6 runs (14 atoms, 252 k-points): from 19 s (3 steps) to 57 s (4 steps) on 16 vCPUs, summing to 3.4 min.", "r²SCAN DFPT Γ-point phonons with their ground state, 3 runs (14 atoms, 252 k-points): 32 to 33 min each on 16 vCPUs (Intel Xeon), summing to 98 min.", "Together these used 27 vCPU-hours."]}}